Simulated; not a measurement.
{"formula": "Y4ScS5", "space_group": "I4/mmm", "property": "electric field gradients and quadrupole couplings", "method": {"name": "r²SCAN", "program": "dft", "known_error": "In our tests on 74 crystals, 83 quadrupole couplings of various elements lay typically 10% from the measured ones, and within 25% four times in five, though small ones can be far off."}, "notes": ["The gradients are for atoms at rest. Vzz is the tensor's principal value of largest size. A coupling is the size of eQVzz/h, for the isotope's tabulated quadrupole moment Q (Stone, IAEA, INDC(NDS)-0833, 2021). A site's number counts its element's sites in the structure's order."], "values": {"sites": {"Y1": {"Vzz_1e21_V_per_m2": 1.48, "asymmetry": 0.0}, "Y2": {"Vzz_1e21_V_per_m2": -0.41, "asymmetry": 0.0}, "Sc": {"Vzz_1e21_V_per_m2": -1.59, "asymmetry": 0.0, "Vzz_axis": "along c (towards a neighbouring S)", "isotope": "45Sc", "quadrupole_coupling_size_MHz": 8.44, "highest_NQR_line_MHz": 1.81}, "S1": {"Vzz_1e21_V_per_m2": -2.8, "asymmetry": 0.0, "isotope": "33S", "quadrupole_coupling_size_MHz": 4.7, "highest_NQR_line_MHz": 2.35}, "S2": {"Vzz_1e21_V_per_m2": 0.84, "asymmetry": 0.0, "isotope": "33S", "quadrupole_coupling_size_MHz": 1.41, "highest_NQR_line_MHz": 0.705}, "S3": {"Vzz_1e21_V_per_m2": 0.36, "asymmetry": 0.0, "isotope": "33S", "quadrupole_coupling_size_MHz": 0.608, "highest_NQR_line_MHz": 0.304}}}, "structure": {"cell": {"a": 3.874, "c": 27.309}, "sites": [["Y", "4e", 0, 0, 0.1985], ["Y", "4e", 0, 0, 0.401], ["Sc", "2a", 0, 0, 0], ["S", "2b", 0, 0, 0.5], ["S", "4e", 0, 0, 0.0966], ["S", "4e", 0, 0, 0.2999]], "relaxed_in": "r²SCAN", "starting_structure": "a calculated one from the Alexandria database"}, "ground_state": {"method": "r²SCAN", "program": "dft", "energy_above_hull_meV_per_atom": 22, "magnetic_order": "none"}, "notes_on_the_results": {"notes": ["At Y1, Y2, S1, S2 and S3, a coarser mesh of k-points may change the gradient by up to a quarter, or by 0.04 × 10²¹ V/m² where it is small."]}, "run_times": {"this_property": ["r²SCAN single point with electric field gradients, 2 runs (10 atoms): 8 s (1,152 k-points) and 13 s (2,048 k-points) on 16 vCPUs (AMD EPYC)."]}}